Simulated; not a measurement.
{"formula": "CsK4Cl5", "space_group": "Immm", "property": "electric field gradients and quadrupole couplings", "method": {"name": "r²SCAN+rVV10", "program": "dft", "known_error": "In our tests on 74 crystals, 83 quadrupole couplings of various elements lay typically 10% from the measured ones, and within 25% four times in five, though small ones can be far off."}, "notes": ["The gradients are for atoms at rest. Vzz is the tensor's principal value of largest size. A coupling is the size of eQVzz/h, for the isotope's tabulated quadrupole moment Q (Stone, IAEA, INDC(NDS)-0833, 2021). A site's number counts its element's sites in the structure's order.", "The remaining notes are on the crystal's structure and ground state.", "The gap of a halide in r²SCAN+rVV10 is typically 25 to 35% too narrow, by our tests."], "structure": {"cell": {"a": 4.476, "b": 6.444, "c": 22.667}, "sites": [["Cs", "2a", 0, 0, 0], ["K", "4i", 0, 0, 0.2058], ["K", "4i", 0, 0, 0.3977], ["Cl", "2d", 0.5, 0, 0.5], ["Cl", "4j", 0.5, 0, 0.1124], ["Cl", "4j", 0.5, 0, 0.3022]], "relaxed_in": "r²SCAN+rVV10", "starting_structure": "a calculated one from the Alexandria database"}, "values": {"sites": {"Cs": {"Vzz_1e21_V_per_m2": 6.66, "asymmetry": 0.53, "isotope": "133Cs", "quadrupole_coupling_size_MHz": 0.552, "highest_NQR_line_MHz": 0.115}, "K1": {"Vzz_1e21_V_per_m2": 0.84, "asymmetry": 0.49, "isotope": "39K", "quadrupole_coupling_size_MHz": 1.23, "highest_NQR_line_MHz": 0.638}, "K2": {"Vzz_1e21_V_per_m2": 0.35, "asymmetry": 0.28, "isotope": "39K", "quadrupole_coupling_size_MHz": 0.512, "highest_NQR_line_MHz": 0.259}, "Cl1": {"Vzz_1e21_V_per_m2": -2.78, "asymmetry": 0.14, "Vzz_axis": "along b (towards a neighbouring Cs)", "isotope": "35Cl", "quadrupole_coupling_size_MHz": 5.49, "highest_NQR_line_MHz": 2.75}, "Cl2": {"Vzz_1e21_V_per_m2": 1.24, "asymmetry": 0.24, "Vzz_axis": "along b (towards a neighbouring K)", "isotope": "35Cl", "quadrupole_coupling_size_MHz": 2.44, "highest_NQR_line_MHz": 1.23}, "Cl3": {"Vzz_1e21_V_per_m2": 0.22, "asymmetry": 0.73, "Vzz_axis": "along b (towards a neighbouring K)", "isotope": "35Cl", "quadrupole_coupling_size_MHz": 0.436, "highest_NQR_line_MHz": 0.237}}}, "ground_state": {"method": "r²SCAN+rVV10", "program": "dft", "energy_above_hull_meV_per_atom": 27, "magnetic_order": "none"}, "notes_on_the_results": {"notes": ["By Löwdin's projections, Cl1's p orbital along the axis of Vzz holds 1.85 electrons, and the two across it 1.90 each on average; Cl2's p orbital along the axis of Vzz holds 1.91 electrons, and the two across it 1.89 each on average; Cl3's p orbital along the axis of Vzz holds 1.94 electrons, and the two across it 1.94 each on average. These counts move charge from anions to cations, so they compare only between sites with like neighbours, and to about 0.03 electron. In our tests an imbalance of under 0.2 electron followed the gradient poorly."]}, "run_times": {"this_property": ["r²SCAN+rVV10 single point with electric field gradients (10 atoms, 120 k-points): 22 s on 4 vCPUs (Intel Xeon).", "r²SCAN+rVV10 single point (10 atoms, 120 k-points): 25 s on 4 vCPUs (Intel Xeon).", "Together these used 3.1 vCPU-minutes."]}}